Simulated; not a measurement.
{"formula": "Ba2Ir2ZnSn3", "space_group": "Cm", "property": "relaxed structure and formation energy", "method": {"name": "r²SCAN", "program": "dft", "known_error": "On alloys and other crystals with few anions or none in our tests, it missed measured formation enthalpies by 0.05 eV per atom and volumes by 1.5% on average. Its competing phases and elements may have used any of our builds. Put on one zero, their energies agreed within 0.13 meV per atom in nine of ten, but about one magnetic run in fifty ended in another state."}, "notes": ["A learned potential took the relaxation's first steps, and DFT finished it. No distortion of lower symmetry was looked for, except any that an order of spins or orbitals brings, so the crystal may be unstable against one.", "The values with spin–orbit coupling rest on a further run, with no atom moved. All the others leave it out.", "The hull is built from a list of measured and predicted phases of these elements, in the same method. Most of those were relaxed by a learned potential and then loosely by DFT, which in a few left the potential's cell as it was.", "In our tests the cohesive energies of 22 transition metals missed by 0.4 eV per atom on average, and a compound carries its elements' errors in proportion.", "The states at the Fermi level are averaged over about 0.1 eV.", "A label such as Ba1 counts that element's sites, in the structure's order.", "The formation energy is relative to bcc Ba, fcc Ir, hcp Zn and grey Sn.", "Our list of phases has no other structure of this formula, so none was compared.", "r²SCAN puts grey tin, the reference for Sn, about 0.1 eV per atom too far below white tin, the metal (against the real difference in Mehl et al., arXiv:2010.07168). So a metal's formation energy can be about 0.1 eV too high for each Sn atom, as our fit to measured intermetallics also finds, with a wide scatter. That changes its energy above the hull only where elemental Sn is a competing phase."], "structure": {"cell": {"a": 12.279, "b": 4.413, "c": 7.671, "beta": 90.27}, "sites": [["Ba", "2a", 0, 0, 0], ["Ba", "2a", 0.1051, 0, 0.5101], ["Ir", "2a", 0.262, 0, -0.0001], ["Ir", "2a", 0.8274, 0, 0.4965], ["Zn", "2a", 0.7441, 0, 0.8101], ["Sn", "2a", 0.3763, 0, 0.7], ["Sn", "2a", 0.3827, 0, 0.3047], ["Sn", "2a", 0.7158, 0, 0.1858]], "relaxed_in": "r²SCAN", "before_relaxation": {"source": "a calculated one from the Open Quantum Materials Database", "space_group": "Cm", "cell": {"a": 12.272, "b": 4.445, "c": 7.735, "beta": 90.17}, "sites": [["Ba", "2a", 0, 0, 0], ["Ba", "2a", 0.1089, 0, 0.5122], ["Ir", "2a", 0.2662, 0, 0.0034], ["Ir", "2a", 0.8302, 0, 0.4995], ["Zn", "2a", 0.7396, 0, 0.8113], ["Sn", "2a", 0.3802, 0, 0.7021], ["Sn", "2a", 0.3882, 0, 0.3063], ["Sn", "2a", 0.7161, 0, 0.1903]]}}, "values": {"formation_energy_eV_per_atom": -0.537, "energy_above_hull_meV_per_atom": 40, "cohesive_energy_eV_per_atom": 4.23, "band_gap_eV": 0.0, "states_at_fermi_level_per_eV_per_atom": 0.43, "unenhanced_sommerfeld_coefficient_mJ_per_K2_per_mol_of_atoms": 1.01, "density_g_per_cm3": 8.63, "volume_Å3_per_atom": 25.98, "magnetic_order": "none", "formation_energy_with_spin_orbit_eV_per_atom": -0.528, "band_gap_with_spin_orbit_eV": 0.0, "states_at_fermi_level_with_spin_orbit_per_eV_per_atom": 0.44, "dimensions_of_bonding": 3, "is_polar": true, "nearest_neighbours_Å": {"Ir–Zn": 2.62, "Ir–Sn": 2.69, "Ba–Ir": 3.22}, "neighbours": {"Ba1": "3 Ir (1 at 3.22 and 2 at 3.66 Å), 3 Zn (1 at 3.46 and 2 at 4.00 Å), 7 Sn (4 at 3.53, 2 at 3.73 and 1 at 3.78 Å) and 2 Ba at 3.98 and 4.11 Å", "Ba2": "3 Ir (1 at 3.41 and 2 at 3.51 Å), 8 Sn at 3.60 to 3.86 Å, 2 Zn at 3.61 Å and 2 Ba at 3.98 and 4.11 Å", "Ir1": "2 Zn at 2.65 Å, 4 Sn (2 at 2.69, 1 at 2.70 and 1 at 2.76 Å) and 3 Ba (1 at 3.22 and 2 at 3.66 Å)", "Ir2": "1 Zn at 2.62 Å, 5 Sn (3 at 2.74 and 2 at 2.77 Å) and 3 Ba (1 at 3.41 and 2 at 3.51 Å)", "Zn": "3 Ir (1 at 2.62 and 2 at 2.65 Å), 3 Sn (2 at 2.87 and 1 at 2.91 Å) and 5 Ba (1 at 3.46, 2 at 3.61 and 2 at 4.00 Å)", "Sn1": "3 Ir (1 at 2.70 and 2 at 2.77 Å), 2 Zn at 2.87 Å, 1 Sn at 3.03 Å and 5 Ba (2 at 3.53, 1 at 3.63 and 2 at 3.86 Å)", "Sn2": "3 Ir (2 at 2.74 and 1 at 2.76 Å), 3 Sn (1 at 3.03 and 2 at 3.14 Å) and 5 Ba (2 at 3.53, 1 at 3.76 and 2 at 3.84 Å)", "Sn3": "3 Ir (2 at 2.69 and 1 at 2.74 Å), 1 Zn at 2.91 Å, 2 Sn at 3.14 Å and 5 Ba (2 at 3.60, 2 at 3.73 and 1 at 3.78 Å)"}, "lowest_mixture_of_other_formulas": [{"formula": "BaIrSn2", "space_group": "Cmcm", "share_of_atoms": 0.407, "formation_energy_eV_per_atom": -0.611, "structure_is_by_analogy": true}, {"formula": "Ba3Ir4Sn4", "space_group": "I-43m", "share_of_atoms": 0.255, "formation_energy_eV_per_atom": -0.55, "structure_is_by_analogy": true}, {"formula": "Ir4Zn9", "space_group": "I4/mmm", "share_of_atoms": 0.181, "formation_energy_eV_per_atom": -0.305, "structure_is_from": "our own calculations"}, {"formula": "BaSn", "space_group": "Cmcm", "share_of_atoms": 0.157, "formation_energy_eV_per_atom": -0.846, "structure_is_from": "the Materials Project"}], "energy_above_that_mixture_meV_per_atom": 40}, "notes_on_the_results": {"notes": ["No lower state came from starting with parallel or opposed spins."]}, "run_times": {"relaxation_and_ground_state": ["The learned potential PET-MAD, first guess at the structure, which DFT may not use (8 atoms): 20 s on 4 vCPUs (AMD EPYC).", "r²SCAN single point, 8 runs (8 atoms): from 18 s (162 k-points, light settings) to 34 s (162 k-points, spin-polarised, light settings) on 4 vCPUs (AMD EPYC), summing to 3.3 min.", "r²SCAN single point, 5 runs: from 11 s (16 atoms, 81 k-points, spin-polarised, light settings) to 20 s (16 atoms, 96 k-points, spin-polarised, light settings) on 16 vCPUs (AMD EPYC), summing to 79 s.", "r²SCAN relaxation (8 atoms, 200 k-points, 6 steps): 13 s on 16 vCPUs (AMD EPYC).", "r²SCAN single point with band energies (8 atoms, 225 k-points, bands at 315 k-points): 33 s on 16 vCPUs (AMD EPYC).", "r²SCAN single point with density of states (8 atoms, 96 k-points, 768-point k-mesh for the density of states): 19 s on 16 vCPUs (AMD EPYC).", "r²SCAN+SOC single point with density of states (8 atoms, 96 k-points, 768-point k-mesh for the density of states): 55 s on 16 vCPUs (AMD EPYC).", "Together these used 68 vCPU-minutes."]}}